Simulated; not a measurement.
{"defect": "S in place of N", "passivant": "H", "place": "4.1 Å into the GaN from interface 1, the Ga face, (0001), of GaN under Al₂O₃", "stack": "Al₂O₃ on GaN(0001)", "series": ["H beside an impurity on one N site of GaN (at N93) in a stack of Al₂O₃ on GaN(0001), by the impurity"], "model": "The clean cell has 285 atoms and is 11.5 × 11.5 Å in the plane. It repeats 13 Å of GaN and 11 Å of amorphous Al₂O₃, with no vacuum. The cell is a periodic stack of 13 Å of GaN(0001), at its own r²SCAN lattice in the plane, and 11 Å of amorphous Al₂O₃, of about 3.2 g/cm³. The channel's two faces have 14 Ga–O, 12 N–Al, 3 N–H and 1 Ga–H bonds. The film has just enough oxygen to close every shell. The learned potentials NEP89 and PET-MAD melted the film and cooled it over about 110 ps, with restraints that kept the faces' chosen bonds, the layers and a small dipole, and hindered its crystallising. It was chosen from several such quenches for a clean gap and a weak field in the channel, in r²SCAN. r²SCAN made and undid 24 defects in it, to let it settle, and relaxed its atoms and its period. A real interface has many local structures, and this is only one model. The disorder of so small a cell leaves a built-in field of about 0.9 V/nm in the film, in HSE06, which shifts its levels with depth. The Al₂O₃ has partly ordered, following the crystal, with its O in five planes, so it is no true glass, though its band edges are taken as the glass's.", "method": "Plane-wave PAW DFT in our DFT code, with waves that fade out about a cutoff of 510 eV and end at 561, the one k-point (¼, ¼, ¼) and 0.01 eV of Gaussian smearing. The meta-GGA r²SCAN and the screened hybrid HSE06 each relaxed all the atoms, at a fixed lattice. The learned potential PET-MAD, which knows no charge, relaxed 52 starts of the bare defect and 88 with the passivant, and proposed their forms. Rough neutral single points, and then the relaxed states' orbitals, suggested which charges could be stable with the Fermi level between about -0.3 and 3.5 eV on HSE06's scale below. No charge past ±4 was tried, nor past ±2 in a cell that differs from the clean one only by an O atom or an added H. r²SCAN relaxed the likeliest forms, and any that were built by rule, with the charge +3, +2, +1, 0 or −1 when bare and +2, +1 or 0 with the passivant. In each charge that the bare defect or the passivated one held, it also relaxed any new form among the lowest two that another learned potential found from those forms and 32 or more distortions. For the bare and the passivated defect that search had two rounds, whose starts and forms are counted together, repeats included. The second had more and other distortions, and handed up to twice as many forms to r²SCAN. Since the first binding energies suggested that the two cells had settled differently, each was then also started from the other's stable states, with the passivant taken out or put in as ions. HSE06 relaxed the lowest of them, and further starts. Each charge's lowest state was then solved again with a free spin and a search for lower electronic states. A charge counts only if it stays at the defect, and its periodic images are removed by this study's own solution of Komsa and Pasquarello's model for layered dielectrics. The single points are only of the charges that HSE06 holds. So small a cell can't show a shallow level. A layer's band edges are calculated apart, in the same functional on a k-mesh, and lined up by the potential at its inner atoms. They are the bulk material's, and lack a thin layer's confinement, though a monolayer's are those of the lone sheet. A crystal's have r²SCAN's shift from spin–orbit coupling, which nothing else has, and a glass's lie in the tails of its bands. No energy has vibrations or temperature.", "known_errors": "Against 10 measured activation energies of H₂'s reaction with dangling bonds and of the H's loss, with zero-point terms, HSE06 was 0.35 eV off on average (16% of their size). That missed our marks, but beat predicting no change between like cases. The others' mean misses were: HISS 0.36 eV (17%), r²SCAN 0.39 eV (18%). At the Si and Ge of a channel, its barriers counted from H₂ in the gas were on average 0.33 eV too low (21%), and its energies to free an H atom 0.48 eV too high (18%). Some of the measured barriers count from H₂ dissolved in the oxide, which could move that first error by 0.1 eV (6%) either way. Those are all in Si, SiGe, SiC or SiO₂, and no other material's, passivant's or step's energy was checked. r²SCAN's anharmonic X–H stretches were on average 2.6% from 12 measured ones, some of them on free surfaces. That failed our check, as it did no better between like cases than predicting no change. Against 10 measured levels of dangling bonds at Si and SiC under SiO₂, HSE06 was 0.58 eV off on average (28% of the gap). That failed our check, as it did no better between like cases than predicting no change. On Si its +1/0 levels were on average 0.31 eV too low (28%), and its 0/−1 levels 0.13 eV too high (12%). On SiC those of a C adatom over a second-layer C, which may not be the measured centre, were 2.01 eV too high (62%). On the hollow site, which was tried afterwards, its +1/0 level was 0.43 eV too low (13%), and its 0/−1 level 0.92 eV too high (28%). Against 46 measured levels of main-group defects in bulk crystals, placed in the middle of such stacks' channels, HSE06 gave a value for 43, and was 0.13 eV off on average (7% of the gap). That missed our marks, but beat predicting no change between like cases. Against 24 measured levels of transition metals placed likewise, HSE06 was 0.18 eV off on average (13% of the gap). That passed our check. Against 9 measured levels in insulators, which are less surely assigned, HSE06 gave a value for 7, and was 0.54 eV off on average (8% of the insulator's calculated gap), mostly too low. That missed our marks, but beat predicting no change between like cases. Against 36 measured valence offsets at insulators, HSE06 was 0.73 eV off on average (36% of their size), mostly too low. That missed our marks, but beat predicting no change between like cases. HSE06's isotropic hyperfine couplings were a median of 22% from 9 measured ones. That missed our marks, but beat predicting no change between like cases. This stack's HSE06 barrier for holes from GaN into amorphous Al₂O₃, at its (0001) face, is 0.65 eV (60%) under the median of 5 laboratories' measurements, which span 1.4 eV. This stack's HSE06 barrier for holes from GaN into amorphous Al₂O₃, at its (000-1) face, is 0.56 eV (28%) under one laboratory's measurement. This stack's HSE06 barrier for electrons from GaN into amorphous Al₂O₃, at its (0001) face, is 0.40 eV (18%) under one laboratory's measurement. A 4×4 k-mesh moved r²SCAN's formation energies of seven defects by up to 0.03 eV (about 1%) in a stack on Si that is 12 Å wide, and a Si vacancy's by 0.18 eV (about 5%) in one of 11 Å. The search for forms had one round unless the method says two, and it can miss a lower one, above all in a glass. After one round, a harder search put some charge over 0.1 eV lower in r²SCAN in 18 of 70 random defects, by 0.55 eV on average (19% of those formation energies) and up to 1.3. After two, a third round did so in 8 of 50 others, by 0.47 eV on average (23% of those formation energies) and up to 1.0. A state with fewer than two unpaired electrons had our DFT code's light search for lower electronic states, and its standard one lowered none of 180 such states. In 139 defects, VASP's r²SCAN levels on the same structures differed by 0.02 eV on average (0.8% of the first layer's HSE06 gap). In 73 cases drawn at random, a wider search from another seed found a passivated form over 0.1 eV lower in r²SCAN for 21, by up to 3.44 eV (74% of its binding energy). In 69 cases, VASP's r²SCAN binding energy on the same structures differed by 0.03 eV on average (0.5%).", "notes": ["The lone interstitial: In HSE06's charge +1 it brings the new bonds N14–Ga59 and N74–H286. In HSE06's charge −1 it brings the new bonds Ga46–H286, Ga48–H286 and Ga58–H286.", "Bare: None of the other charges that were tried gave HSE06 a deep level in that range. This cell can't show a shallow level.", "With the passivant: In charge +2 it lies 2.7 Å into the GaN from interface 1, the Ga face, (0001), of GaN under Al₂O₃.", "With the passivant: At a level outside the gap of GaN, one of the two charges would in time give its carrier to those bands. It stays at the defect here, since this thin cell's gap is wider or its own atoms hold it."], "conventions": "Edges, levels and orbitals count from each functional's own valence edge of GaN, where that layer comes nearest to the bare defect, though a lone interstitial inside that layer counts from the edge at its own place. A built-in field makes that edge vary with depth, which moves any energy that changes the charge. A binding energy is what it takes to remove the passivant, and a reaction energy is negative where passivation gives energy off. An energy at an edge or at mid-gap has the Fermi level there in GaN, and each defect in its lowest held charge. Atoms keep their numbers in the clean stack, added ones follow those, and z runs across the layers. Each near atom is at its periodic image nearest the defect, so a bond may cross the cell's edge. An IAO charge is an atom's charge in our DFT code's intrinsic atomic orbitals.", "band_edges_eV": {"HSE06": {"GaN": {"valence": 0.0, "conduction": 3.21}, "amorphous Al₂O₃": {"valence": -0.39, "conduction": 5.05}}, "HISS": {"GaN": {"valence": 0.0, "conduction": 4.06}, "amorphous Al₂O₃": {"valence": -0.63, "conduction": 5.87}}, "TASK": {"GaN": {"valence": 0.0, "conduction": 3.11}, "amorphous Al₂O₃": {"valence": -0.23, "conduction": 5.89}}, "r²SCAN": {"GaN": {"valence": 0.0, "conduction": 2.36}, "amorphous Al₂O₃": {"valence": -0.13, "conduction": 4.25}}, "G₀W₀ from HSE06, in the bulk crystal, on HSE06's scale, with no like correction to the defect's levels": {"known_error": "G₀W₀'s edges aren't shown to be better than the hybrids'. It has no vertex terms or vibrations, its gap of Si is 1.41 eV, or 26% over the 1.12 measured at room temperature, and a start from r²SCAN made seven crystals' gaps 6 to 15% narrower.", "GaN": {"valence": -0.8, "conduction": 3.11}}}, "binding_energy_eV": {"against a free H atom": {"with both in charge +1": {"HSE06": -0.48, "HISS": -0.57, "r²SCAN": -0.35}, "at the valence edge": {"HSE06": 3.58, "HISS": 4.03, "r²SCAN": 3.02}, "at mid-gap": {"HSE06": 1.97, "HISS": 2.0, "r²SCAN": 1.84}, "at the conduction edge": {"HSE06": 1.15, "HISS": 1.45, "r²SCAN": 0.96}}, "against interstitial H, as found at one place 5.1 Å into the GaN": {"at the conduction edge, where HSE06 gives that the charge −1": {"HSE06": 0.61, "r²SCAN": 0.58}}}, "reaction_energy_at_mid-gap_eV": {"exchanging atoms with H₂ molecules": {"HSE06": 0.29, "HISS": 0.26, "r²SCAN": 0.5}}, "effect on the gap of GaN": {"bare, it has the charge +1 across the gap, as a fixed charge or an ionised donor; with the passivant, it has a deep level in the gap": ["HSE06", "HISS", "TASK", "r²SCAN"]}, "lowest_held_charges_as_the_Fermi_level_rises_through_that_gap": {"bare": {"HSE06": ["+1"], "HISS": ["+1"], "TASK": ["+1"], "r²SCAN": ["+1"]}, "passivated": {"HSE06": ["+2", "0"], "HISS": ["+2", "0"], "TASK": ["+2", "0"], "r²SCAN": ["+2", "0"]}}, "charge_transition_levels_eV": {"bare": "No deep level was found.", "passivated": {"+2/+1, which are never the lowest together in HSE06": {"HSE06": 4.06, "HISS": 4.6, "TASK": 3.81, "r²SCAN": 3.37}, "+2/0": {"HSE06": 2.82, "HISS": 3.32, "TASK": 2.36, "r²SCAN": 2.21}, "+1/0, which are never the lowest together in HSE06": {"HSE06": 1.58, "HISS": 2.04, "TASK": 0.9, "r²SCAN": 1.06}}}, "agreement_of_the_functionals": {"spread_of_the_binding_energy_at_mid-gap": "0.16 eV, or 8% of HSE06's binding energy", "all_give_the_reaction_with_the_elements_one_sign": true}, "bare_at_mid-gap_in_HSE06": [{"charge": "+1", "net_spin_moment_mu_B": 0, "atoms": [{"atom": "S286", "bonds_angstrom": {"Ga109": 2.264, "Ga108": 2.265, "Ga118": 2.276, "Ga78": 2.296}, "bond_angles_degrees": [108.1, 109.0, 109.4, 109.6, 110.0, 110.7], "iao_charge": -0.13}], "new_bonds_angstrom": {"Ga78–S286": 2.3, "Ga108–S286": 2.27, "Ga109–S286": 2.26, "Ga118–S286": 2.28}, "largest_move_of_a_host_atom_angstrom": {"within 5 Å": 0.35, "beyond": 0.08}, "included_correction_for_periodic_images_eV": 0.09}], "passivated_in_HSE06": [{"charge": "+2", "net_spin_moment_mu_B": 0, "atoms": [{"atom": "S286", "bonds_angstrom": {"Ga109": 2.261, "Ga118": 2.268, "Ga108": 2.274, "Ga78": 2.32}, "bond_angles_degrees": [108.2, 108.3, 109.1, 109.9, 110.2, 111.1], "iao_charge": -0.13}, {"atom": "H287", "bonds_angstrom": {"N121": 1.009}, "iao_charge": 0.26}, {"atom": "N121", "bonds_angstrom": {"H287": 1.009, "Ga148": 1.939, "Ga136": 1.995, "Ga106": 2.011}, "bond_angles_degrees": [100.2, 107.0, 108.2, 109.0, 114.8, 116.1], "iao_charge": -0.79, "iao_charge_in_the_clean_stack": -0.85}, {"atom": "Ga137", "bonds_angstrom": {"O152": 1.832, "N122": 1.945, "O155": 1.947, "N123": 1.957}, "bond_angles_degrees": [88.8, 99.4, 105.9, 109.7, 118.0, 133.8], "iao_charge": 0.98, "iao_charge_in_the_clean_stack": 0.94}], "new_bonds_angstrom": {"Ga78–S286": 2.32, "Ga108–S286": 2.27, "Ga109–S286": 2.26, "Ga118–S286": 2.27, "N121–H287": 1.01, "Ga137–O155": 1.95}, "broken_bonds_angstrom": {"N121–Ga137": 3.12}, "largest_move_of_a_host_atom_angstrom": {"within 5 Å": 1.04, "beyond": 0.18}, "included_correction_for_periodic_images_eV": 0.36, "near_atoms_angstrom": {"S286": [0.28, 0.87, -0.67], "Ga118": [-1.8, 0.32, 0.05], "Ga108": [1.84, -0.6, 0.09], "N103": [-1.96, -1.43, -0.72], "N133": [-1.56, 0.37, 1.97], "Ga138": [0.3, 0.84, 2.4], "N92": [1.15, -2.21, -0.67], "N123": [1.76, -0.39, 2.02], "Ga106": [-0.64, -2.69, -0.06], "Ga109": [0.78, 2.96, 0.06], "Ga78": [0.26, 0.9, -2.99], "H287": [0.16, -2.5, 2.2], "N104": [-2.87, 1.67, -0.72], "N121": [-0.78, -2.79, 1.94], "Ga148": [-2.01, -1.43, 2.56], "N94": [-0.62, 4.0, -0.69], "N97": [2.49, 3.25, -0.74], "Ga137": [1.99, -1.98, 3.14], "N64": [0.71, 2.71, -3.35], "N122": [2.5, -3.41, 1.94], "O152": [0.87, -1.88, 4.59], "Ga136": [-1.05, -4.62, 2.68], "O155": [3.68, -2.21, 4.07]}}, {"charge": "+1", "net_spin_moment_mu_B": 1, "atoms": [{"atom": "S286", "bonds_angstrom": {"Ga108": 2.272, "Ga109": 2.273, "Ga118": 2.279, "Ga78": 2.313}, "bond_angles_degrees": [105.8, 107.5, 108.5, 108.5, 110.9, 115.3], "iao_charge": -0.13}, {"atom": "H287", "bonds_angstrom": {"N103": 1.055, "Ga88": 1.823}, "bond_angles_degrees": [170.4], "iao_charge": 0.2}, {"atom": "Ga88", "bonds_angstrom": {"H287": 1.823, "N70": 1.932, "N73": 1.94, "N61": 1.942}, "bond_angles_degrees": [99.5, 103.6, 105.1, 114.0, 115.7, 116.1], "iao_charge": 0.61, "iao_charge_in_the_clean_stack": 0.85}, {"atom": "N103", "bonds_angstrom": {"H287": 1.055, "Ga118": 1.893, "Ga115": 1.92, "Ga106": 1.931}, "bond_angles_degrees": [97.0, 98.0, 102.2, 108.0, 119.5, 125.2], "iao_charge": -0.83, "iao_charge_in_the_clean_stack": -0.85}], "new_bonds_angstrom": {"Ga78–S286": 2.31, "Ga88–H287": 1.82, "N103–H287": 1.06, "Ga108–S286": 2.27, "Ga109–S286": 2.27, "Ga118–S286": 2.28}, "broken_bonds_angstrom": {"Ga88–N103": 2.87}, "largest_move_of_a_host_atom_angstrom": {"within 5 Å": 0.54, "beyond": 0.21}, "hirshfeld_spins": {"Ga88": 0.31, "N103": 0.16, "H287": 0.08, "N61": 0.07}, "hyperfine_couplings_MHz": [{"atom": "Ga88", "isotope": "Ga-69", "isotropic": 1845.2, "principal_values": [1742.4, 1742.7, 2050.5]}, {"atom": "N103", "isotope": "N-14", "isotropic": 76.1, "principal_values": [67.2, 67.3, 93.8]}, {"atom": "H287", "isotope": "H-1", "isotropic": -45.7, "principal_values": [-85.5, -84.9, 33.3]}, {"atom": "N61", "isotope": "N-14", "isotropic": 38.4, "principal_values": [34.8, 35.0, 45.2]}], "localised_orbitals": [{"eV": 2.38, "spin": "up", "filling": 1.0, "share_on_the_near_atoms": 0.82, "largest_shares": {"H287": 0.23, "Ga88": 0.2, "N103": 0.13, "N61": 0.08}}], "included_correction_for_periodic_images_eV": 0.09}, {"charge": "0", "net_spin_moment_mu_B": 0, "atoms": [{"atom": "S286", "bonds_angstrom": {"Ga109": 2.242, "Ga78": 2.261, "Ga108": 2.276, "Ga118": 2.287}, "bond_angles_degrees": [102.9, 109.3, 109.9, 110.6, 111.2, 112.4], "iao_charge": -0.13}, {"atom": "H287", "bonds_angstrom": {"Ga106": 1.737}, "iao_charge": -0.26}], "new_bonds_angstrom": {"Ga78–S286": 2.26, "Ga106–H287": 1.74, "Ga108–S286": 2.28, "Ga109–S286": 2.24, "Ga118–S286": 2.29}, "largest_move_of_a_host_atom_angstrom": {"within 5 Å": 0.37, "beyond": 0.06}, "localised_orbitals": [{"eV": 0.9, "spin": "both", "filling": 1.0, "share_on_the_near_atoms": 0.81, "largest_shares": {"H287": 0.37, "N103": 0.08, "N121": 0.08, "N92": 0.07}}], "included_correction_for_periodic_images_eV": 0.0}], "hydrogen's_vibrations_in_r²SCAN": {"charge": "+2", "stretches_with_only_that_bond's_atoms_moving_per_cm": [{"bond": "N121–H287", "length_angstrom": 1.012, "with_H": {"harmonic": 3540, "anharmonic_fundamental": 3393}, "with_D": {"harmonic": 2586, "anharmonic_fundamental": 2507}}], "harmonic_modes_of_its_H_with_all_other_atoms_held_per_cm": [737, 804, 3435], "their_zero_point_energy_eV": {"H": 0.308, "D": 0.218}}, "higher_forms_with_the_passivant": {"charge +2": {"r²SCAN": [{"eV_higher": 0.83, "net_spin_moment_mu_B": 0, "new_bonds_angstrom": {"Ga78–S286": 2.29, "N103–H287": 1.01, "Ga108–S286": 2.27, "Ga109–S286": 2.27, "Ga118–S286": 2.27}, "broken_bonds_angstrom": {"Ga88–N103": 2.93}}, {"eV_higher": 1.05, "net_spin_moment_mu_B": 0, "new_bonds_angstrom": {"Ga78–S286": 2.31, "N103–H287": 1.02, "Ga106–H287": 1.92, "Ga108–S286": 2.27, "Ga109–S286": 2.27, "Ga118–S286": 2.27}, "broken_bonds_angstrom": {"N103–Ga106": 2.71}}, {"eV_higher": 1.1, "net_spin_moment_mu_B": 0, "new_bonds_angstrom": {"Ga78–S286": 2.31, "N104–H287": 1.03, "Ga108–S286": 2.28, "Ga109–S286": 2.27, "Ga116–H287": 1.89, "Ga118–S286": 2.28}, "broken_bonds_angstrom": {"N104–Ga116": 2.4}}, {"eV_higher": 1.18, "net_spin_moment_mu_B": 0, "new_bonds_angstrom": {"N73–H287": 1.03, "Ga78–S286": 2.34, "Ga108–S286": 2.28, "Ga109–S286": 2.27, "Ga118–S286": 2.31}}]}, "charge +1": {"HSE06": [{"eV_higher": 0.15, "net_spin_moment_mu_B": 1, "new_bonds_angstrom": {"Ga78–S286": 2.29, "Ga108–S286": 2.27, "Ga109–S286": 2.26, "Ga118–S286": 2.29}}], "r²SCAN": [{"eV_higher": 0.13, "net_spin_moment_mu_B": 1, "new_bonds_angstrom": {"Ga78–S286": 2.29, "Ga106–H287": 1.92, "Ga108–S286": 2.27, "Ga109–S286": 2.26, "Ga118–S286": 2.29}}, {"eV_higher": 0.16, "net_spin_moment_mu_B": 1, "new_bonds_angstrom": {"Ga78–S286": 2.31, "Ga108–S286": 2.27, "Ga109–S286": 2.26, "Ga118–S286": 2.29}}]}, "charge 0": {"HSE06": [{"eV_higher": 0.2, "net_spin_moment_mu_B": 0, "new_bonds_angstrom": {"Ga77–H287": 1.82, "Ga78–S286": 2.31, "Ga88–H287": 1.83, "Ga108–S286": 2.27, "Ga109–S286": 2.22, "Ga118–S286": 2.27}}], "r²SCAN": [{"eV_higher": 0.18, "net_spin_moment_mu_B": 0, "new_bonds_angstrom": {"Ga77–H287": 1.81, "Ga78–S286": 2.3, "Ga88–H287": 1.81, "Ga108–S286": 2.26, "Ga109–S286": 2.22, "Ga118–S286": 2.27}}]}}, "run_times": ["r²SCAN relaxation in our DFT code, 30 runs (285 to 286 atoms): 75 to 786 s each on 16 vCPUs (AMD EPYC, AMD EPYC 9755, AMD EPYC 9R45, Intel Xeon, Intel Xeon 6975P-C).", "search of the defect's forms with the learned potential PET-MAD, 6 runs (285 to 286 atoms): 134 to 578 s each on 16 vCPUs (AMD EPYC, Intel Xeon).", "r²SCAN single point with a search for lower states in our DFT code, 4 runs (285 to 286 atoms): 141 to 457 s each on 16 vCPUs (AMD EPYC, AMD EPYC 9755, Intel Xeon).", "r²SCAN rough single points on the proposed forms in our DFT code, 17 runs (285 to 286 atoms): 41 to 297 s each on 16 vCPUs (AMD EPYC, AMD EPYC 9755, Intel Xeon, Intel Xeon 6975P-C).", "r²SCAN relaxation in our DFT code, 33 runs (285 to 286 atoms): 11 to 35 s each on one H100.", "relaxations with a learned potential, and not DFT, 15 runs (285 to 286 atoms): 5 to 17 s each on one shared H100.", "r²SCAN single point with a search for lower states in our DFT code, 4 runs (285 to 286 atoms): 13 to 22 s each on one H100.", "HSE06 relaxation in our DFT code, 4 runs (285 to 286 atoms): 310 to 690 s each on 16 vCPUs (AMD EPYC, Intel Xeon).", "HSE06 single point with a search for lower states in our DFT code, 4 runs (285 to 286 atoms): 611 to 1,440 s each on 32 vCPUs (AMD EPYC, Intel Xeon).", "HSE06 relaxation in our DFT code, 8 runs (285 to 286 atoms): 15 to 26 s each on one H100.", "HSE06 single point with a search for lower states in our DFT code, 4 runs (285 to 286 atoms): 40 to 81 s each on one H100.", "HISS single point with a search for lower states in our DFT code, 4 runs (285 to 286 atoms): 60 to 111 s each on one H100.", "HISS single point with a search for lower states in our DFT code (285 atoms): 607 s on 32 vCPUs (AMD EPYC).", "TASK single point with a search for lower states in our DFT code, 4 runs (285 to 286 atoms): 14 to 26 s each on one H100.", "TASK single point with a search for lower states in our DFT code (285 atoms): 132 s on 16 vCPUs (AMD EPYC).", "r²SCAN displacements of hydrogen in our DFT code (286 atoms): 805 s on 16 vCPUs (AMD EPYC 9755).", "HSE06 relaxation in our DFT code (286 atoms): 382 s on 32 vCPUs (AMD EPYC)."]}